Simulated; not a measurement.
{"formula": "BaAl2Se4", "space_group": "I422", "property": "Bader charges", "method": {"name": "r²SCAN+rVV10, with Bader's analysis of the density", "program": "our DFT code", "known_error": "In our tests on over 100 crystals, our DFT code's and VASP's mean charges of an element differed by 0.01 e in the median, and by about 0.3 e at most, in perchlorates, where our DFT code's match a calculation with all the electrons."}, "notes": ["A Bader charge is not an oxidation state: in a salt it's usually smaller, and in an alloy it also counts how the atoms share the space.", "Our own script averages the atoms' charges, and gives any maximum of the density on a bond between two like atoms of a non-metal or metalloid to those atoms.", "The remaining notes are on the crystal's structure and ground state.", "The gap in r²SCAN+rVV10 is typically 20 to 30% too narrow, by our tests."], "structure": {"cell": {"a": 8.044, "c": 6.165}, "sites": [["Ba", "2a", 0, 0, 0], ["Al", "4c", 0, 0.5, 0], ["Se", "8j", 0.1614, 0.6614, 0.25]], "relaxed_in": "r²SCAN+rVV10", "starting_structure": "a calculated one from the Alexandria database"}, "values": {"mean_charges_e": {"Ba": 1.52, "Al": 2.23, "Se": -1.5}, "mean_basin_volumes_Å3": {"Ba": 28.1, "Al": 6.0, "Se": 39.0}}, "ground_state": {"method": "r²SCAN+rVV10", "program": "our DFT code", "energy_above_hull_meV_per_atom": 9, "magnetic_order": "none"}, "notes_on_the_results": {"notes": ["The remaining notes are on the crystal's structure and ground state.", "The crystal lies 9 meV per atom above another structure of this formula, one from the Materials Project in space group Cccm."]}, "run_times": {"this_property": ["Our DFT code, r²SCAN+rVV10 single point with Bader charges (7 atoms, 192 k-points): 17 s on 4 vCPUs (AMD EPYC)."]}}